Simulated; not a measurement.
{"material": "amorphous Si₅₃Ge₄₇ oxide", "family": "silicate glasses and oxynitrides", "design": {"base": "Si", "second": "Ge", "second_percent": 47, "third": null, "third_percent": 0, "fourth": null, "fourth_percent": 0, "nitrogen": 0}, "nominal_atomic_percent": {"Ge": 15.67, "O": 66.67, "Si": 17.67}, "method": "One cell of this glass, which learned potentials quenched from the melt and DFT then relaxed. One cell's values scatter about the glass's. Springs kept the hot anions from pairing. So fast a quench leaves more disorder than a real glass has, and the composition may really crystallise or unmix. VASP then calculated the cells in r²SCAN+rVV10 at one k-point, without spin. A cell counts as relaxed if no force is over 0.15 eV/Å. A learned potential proposes how the ions follow a strain or a field, and directions in which it slides are pinned. That can leave one cell's modulus a fifth too high. The moduli are Voigt's averages, an upper bound. Neighbours are counted within 1.32 times the cation's usual distance to its three nearest anions, and their means are over the cations. The mean bond length averages each kind of bond's median. The formation energy is from the elements' crystals and molecules, whose runs had their own cutoff and k-meshes, with no correction. The electrons' responses are plain r²SCAN's. The spectrum is of independent electrons on a finer mesh, with the empty bands raised by HSE06's shift. Tauc's line is fitted where α is 30,000 to 200,000 per cm, and no gap is given where it ends well below the cells' lowest transitions. The index is at 633 nm, from ε∞ in a finite field, with that spectrum's dispersion.", "check_against_measurements": {"summary": "Against measurements on dense films and bulk glasses of oxides and oxynitrides, this method's mean error, and its root-mean-square error in a change, were: density 1% low and 5% (45 cases); Young's modulus 18% low and 21% (29 cases); index 1% high and 3% (34 cases); dielectric constant κ 3% low and 37% (76 cases); Tauc gap 13% low and 23% (31 cases, and 1 with no value). Over amorphous materials of all sorts, they were 1% high and 2% for 50 bond lengths, and 1% high and 13% for 53 coordination numbers. No formation energy or thermal conductivity was compared.", "properties": {"density": {"bar": "met", "least_change_taken_as_resolved": "12%"}, "Young's modulus": {"bar": "missed, with an error in a change of 21% (23% among films), against a bar of 11% and 64% for predicting no change", "least_change_taken_as_resolved": "26%"}, "refractive index": {"bar": "missed, with an error in a change of 4.1% among films, against a bar of 3.5% and 19% for predicting no change", "least_change_taken_as_resolved": "7%"}, "dielectric constant κ": {"bar": "missed, with an error in a change of 37% (45% among films), against a bar of 15% and 90% for predicting no change", "least_change_taken_as_resolved": "57%"}, "Tauc gap": {"bar": "missed, with an error in a change of 23%, against a bar of 9% and 39% for predicting no change", "least_change_taken_as_resolved": "26%"}, "mean bond length": {"bar": "missed, with an error in a change of 2.7% among films, against a bar of 2% and 22% for predicting no change", "least_change_taken_as_resolved": "4%"}, "mean coordination number": {"bar": "missed, with an error in a change of 13% (15% among films), against a bar of 10% and 69% for predicting no change", "least_change_taken_as_resolved": "17%"}}}, "atoms_in_the_cell": {"Ge": 16, "O": 68, "Si": 18}, "density_g_per_cm3": 2.744, "youngs_modulus_gpa": 37.788, "mean_coordination": 4.029, "mean_bond_length_angstrom": 1.68, "formation_energy_ev_per_atom": -2.36, "bulk_modulus_gpa": 14.835, "shear_modulus_gpa": 17.568, "failures": [], "structure_from_the_learned_potential": {"cubic_cell_side_angstrom": 11.997, "positions_angstrom": {"Ge": [[9.196, 8.879, 5.49], [1.121, 10.568, 0.183], [5.248, 7.921, 6.906], [0.876, 3.495, 11.987], [0.671, 3.205, 4.222], [10.075, 1.85, 3.176], [3.203, 2.269, 7.827], [10.569, 1.906, 11.916], [3.503, 9.456, 4.978], [9.1, 11.367, 5.005], [1.472, 4.73, 6.773], [7.539, 2.525, 11.533], [3.704, 10.488, 1.802], [10.423, 11.29, 9.423], [8.558, 11.572, 11.29], [1.367, 11.765, 9.078]], "O": [[3.319, 6.892, 0.153], [3.542, 1.55, 6.288], [0.68, 3.418, 5.952], [11.987, 4.638, 3.504], [8.619, 8.181, 9.644], [2.028, 8.666, 5.416], [4.954, 11.677, 1.74], [1.209, 11.647, 10.811], [8.903, 2.615, 2.058], [5.009, 8.638, 5.339], [7.109, 1.618, 8.144], [7.013, 2.311, 5.605], [7.957, 9.987, 4.851], [11.717, 1.818, 3.867], [9.393, 2.915, 4.589], [7.13, 3.9, 3.548], [0.544, 5.44, 8.075], [6.618, 3.129, 10.23], [4.56, 0.586, 4.12], [7.829, 4.762, 5.931], [4.265, 2.231, 2.092], [10.927, 1.359, 1.494], [6.646, 1.437, 2.707], [10.266, 8.912, 2.316], [2.324, 3.097, 3.635], [8.649, 11.166, 9.537], [8.54, 0.289, 6.395], [10.235, 0.304, 11.006], [11.962, 2.44, 10.963], [11.463, 10.458, 0.637], [8.843, 10.303, 0.444], [1.452, 7.847, 8.871], [2.243, 10.361, 8.516], [9.406, 0.247, 3.562], [1.203, 6.132, 1.612], [6.792, 3.345, 0.874], [10.939, 9.657, 9.68], [9.0, 8.249, 7.081], [5.827, 0.13, 6.393], [3.579, 8.67, 10.153], [3.356, 4.649, 1.647], [10.266, 8.209, 11.712], [4.605, 2.193, 8.85], [5.639, 6.256, 6.56], [11.537, 4.248, 0.898], [1.996, 1.319, 8.658], [2.822, 3.96, 7.589], [9.495, 7.546, 4.413], [10.379, 10.223, 5.531], [1.894, 4.796, 11.427], [10.984, 7.12, 9.279], [7.376, 0.738, 11.723], [6.144, 4.081, 7.862], [3.508, 9.585, 3.255], [3.707, 8.265, 7.631], [7.734, 6.185, 8.146], [11.948, 7.628, 6.728], [1.634, 8.921, 11.876], [0.069, 7.652, 4.05], [9.233, 2.827, 11.249], [3.487, 10.966, 5.845], [1.857, 2.553, 1.081], [1.724, 6.047, 5.612], [11.676, 11.965, 8.464], [6.514, 8.529, 7.961], [4.176, 9.349, 0.577], [10.625, 6.383, 2.243], [2.154, 11.233, 1.414]], "Si": [[6.851, 5.305, 7.103], [3.183, 8.434, 11.694], [10.224, 9.44, 0.795], [10.633, 7.635, 3.264], [2.734, 8.818, 8.783], [7.95, 7.789, 8.215], [4.378, 0.309, 5.684], [7.138, 1.065, 6.618], [7.336, 2.864, 2.33], [0.939, 7.486, 5.419], [11.842, 5.345, 2.067], [7.925, 3.486, 4.927], [0.22, 7.024, 8.23], [5.107, 0.992, 2.677], [10.179, 8.259, 10.09], [2.953, 3.14, 2.139], [6.119, 2.752, 8.756], [2.48, 5.654, 0.719]]}}, "structure_relaxed_by_dft": {"cubic_cell_side_angstrom": 11.858, "positions_angstrom": {"Ge": [[9.04, 8.702, 5.474], [1.067, 10.486, 0.135], [5.125, 7.807, 6.761], [0.939, 3.409, 11.823], [0.749, 3.147, 4.177], [10.064, 1.78, 3.124], [3.182, 2.262, 7.748], [10.477, 1.867, 11.739], [3.381, 9.418, 4.89], [9.06, 11.2, 5.017], [1.447, 4.682, 6.737], [7.484, 2.618, 11.386], [3.676, 10.444, 1.719], [10.193, 11.154, 9.22], [8.376, 11.467, 11.132], [1.254, 11.596, 8.836]], "O": [[3.32, 6.835, 0.083], [3.659, 1.636, 6.204], [0.72, 3.334, 5.911], [0.039, 4.565, 3.448], [8.397, 8.1, 9.62], [1.902, 8.645, 5.347], [4.989, 11.568, 1.684], [1.061, 11.484, 10.564], [8.948, 2.677, 2.038], [4.889, 8.579, 5.217], [7.057, 1.618, 8.148], [7.053, 2.206, 5.577], [7.847, 9.872, 4.85], [11.72, 1.727, 3.779], [9.425, 2.839, 4.578], [7.162, 3.88, 3.586], [0.446, 5.327, 8.012], [6.542, 3.273, 10.113], [4.676, 0.562, 4.084], [7.861, 4.657, 5.985], [4.352, 2.257, 2.088], [10.821, 1.232, 1.433], [6.73, 1.444, 2.647], [10.037, 8.807, 2.348], [2.418, 3.092, 3.641], [8.415, 11.019, 9.385], [8.551, 0.219, 6.472], [10.061, 0.304, 10.797], [0.042, 2.348, 10.792], [11.304, 10.347, 0.692], [8.672, 10.229, 0.459], [1.352, 7.718, 8.838], [2.142, 10.196, 8.278], [9.356, 0.203, 3.561], [1.176, 6.08, 1.526], [6.806, 3.442, 0.901], [10.723, 9.535, 9.557], [8.81, 8.074, 7.062], [5.828, 0.068, 6.407], [3.535, 8.637, 9.965], [3.367, 4.647, 1.628], [10.101, 8.115, 11.635], [4.523, 2.131, 8.859], [5.637, 6.189, 6.34], [11.43, 4.137, 0.856], [1.913, 1.282, 8.432], [2.816, 3.965, 7.571], [9.288, 7.358, 4.393], [10.292, 9.992, 5.522], [1.935, 4.718, 11.24], [10.736, 6.984, 9.216], [7.246, 0.836, 11.56], [5.943, 3.988, 7.682], [3.317, 9.577, 3.17], [3.549, 8.006, 7.476], [7.5, 6.079, 8.178], [11.727, 7.53, 6.681], [1.618, 8.84, 11.737], [11.854, 7.528, 4.008], [9.184, 2.856, 11.069], [3.432, 10.909, 5.79], [1.916, 2.512, 1.1], [1.697, 6.005, 5.581], [11.434, 11.791, 8.203], [6.32, 8.439, 7.889], [4.177, 9.271, 0.538], [10.449, 6.259, 2.195], [2.176, 11.243, 1.25]], "Si": [[6.751, 5.213, 7.025], [3.169, 8.379, 11.511], [10.039, 9.362, 0.834], [10.419, 7.497, 3.235], [2.634, 8.674, 8.625], [7.735, 7.683, 8.202], [4.417, 0.326, 5.642], [7.138, 1.003, 6.646], [7.379, 2.905, 2.323], [0.865, 7.418, 5.377], [11.702, 5.261, 2.008], [7.963, 3.408, 4.944], [0.118, 6.907, 8.18], [5.191, 1.0, 2.638], [9.97, 8.152, 10.021], [3.018, 3.134, 2.134], [6.015, 2.743, 8.694], [2.482, 5.609, 0.664]]}}, "run_times": ["melt and quench on the learned potential PET-MAD-S 1.6 (with VASP's single points, to correct its pressure), 6 runs (102 atoms): 4,072 to 15,612 s each on 4 vCPUs (AMD EPYC, Intel Xeon).", "r²SCAN+rVV10 relaxation in VASP, 6 runs (102 atoms): 857 to 1,751 s each on 16 vCPUs (AMD EPYC, Intel Xeon).", "r²SCAN response to a field in VASP, 4 runs (102 atoms): 2,394 to 3,246 s each on 16 vCPUs (AMD EPYC, Intel Xeon).", "r²SCAN+rVV10 force constants in VASP, 4 runs (102 atoms): 1,439 to 2,217 s each on 16 vCPUs (AMD EPYC, Intel Xeon).", "r²SCAN+rVV10 elastic constants in VASP, 6 runs (102 atoms): 2,041 to 5,028 s each on 16 vCPUs (AMD EPYC, Intel Xeon).", "HSE06 levels in VASP, 4 runs (102 atoms): 283 to 403 s each on 16 vCPUs (AMD EPYC).", "r²SCAN optical spectrum in VASP, 4 runs (102 atoms): 934 to 1,272 s each on 16 vCPUs (AMD EPYC).", "r²SCAN response to a field in VASP (again, by damped steps, as the Born charges had missed their sum rule) (102 atoms): 5,332 s on 16 vCPUs (AMD EPYC)."]}